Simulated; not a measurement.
{"formula": "RbSb", "space_group": "P2_12_12_1", "property": "Mössbauer parameters", "of": {"nucleus": "121Sb"}, "method": {"name": "r²SCAN+rVV10", "program": "dft", "known_error": "In our tests its isomer shifts missed 16 measured ones by 0.5 mm/s on average, and its quadrupole couplings missed 83 measured ones of various elements, three of them Sb's, by 10% in the median."}, "notes": ["The parameters are for atoms at rest. Velocities are for the γ ray of 37.13 keV. The coupling is eQVzz, for the ground level's tabulated quadrupole moment Q of −543 mb (Stone, IAEA, INDC(NDS)-0833, 2021). A site's number counts its element's sites in the structure's order.", "The isomer shift is against InSb, from the density at the nucleus by a straight line that is fitted to the measured shifts of 16 sites. In our tests that line put InSb itself at +0.47 mm/s, and not at zero. How well it ranks similar crystals hasn't been tested.", "Spin–orbit coupling is left out, which can move the gradients at and beside Sb. In our tests it moved some heavy elements' by next to nothing, and Bi's in Bi₂Se₃ by over half.", "The remaining notes are on the crystal's structure and ground state.", "Without spin–orbit coupling, a narrow gap in r²SCAN+rVV10 of a compound of Sb, Te, Hg or Tl can be too wide as well as too narrow."], "values": {"sites": {"Sb1": {"isomer_shift_mm_per_s": -0.41, "quadrupole_coupling_mm_per_s": 18.84, "Vzz_1e21_V_per_m2": -43.0, "asymmetry": 0.54, "Vzz_axis": "at 87° to its shortest bond (to Sb)"}, "Sb2": {"isomer_shift_mm_per_s": -0.52, "quadrupole_coupling_mm_per_s": 18.1, "Vzz_1e21_V_per_m2": -41.3, "asymmetry": 0.46, "Vzz_axis": "at 85° to its shortest bond (to Sb)"}}, "mean_isomer_shift_mm_per_s": -0.46}, "structure": {"cell": {"a": 7.188, "b": 7.288, "c": 12.781}, "sites": [["Rb", "4a", 0.0909, 0.101, 0.4177], ["Rb", "4a", 0.1756, 0.3388, 0.7844], ["Sb", "4a", 0.0891, 0.554, 0.533], ["Sb", "4a", 0.177, 0.1694, 0.1214]], "relaxed_in": "r²SCAN+rVV10", "starting_structure": "a measured one from the Crystallography Open Database"}, "ground_state": {"method": "r²SCAN+rVV10", "program": "dft", "energy_above_hull_meV_per_atom": 0, "magnetic_order": "none"}, "notes_on_the_results": {"notes": ["By Löwdin's projections, Sb1's valence shell holds 1.73 s and 3.90 p electrons, of which the p orbital along the axis of Vzz holds 1.70 electrons, and the two across it 1.10 each on average; Sb2's valence shell holds 1.74 s and 3.86 p electrons, of which the p orbital along the axis of Vzz holds 1.69 electrons, and the two across it 1.08 each on average. These counts move charge from anions to cations, so they compare only between sites with like neighbours, and to about 0.03 electron. In our tests such counts followed large changes of a gradient, but not always those of about 10%. In a few test crystals an s electron was worth about −19 mm/s of shift, and a p electron +1."]}, "run_times": {"this_property": ["r²SCAN+rVV10 single point with electric field gradients (16 atoms, 72 k-points): 20 s on 16 vCPUs (AMD EPYC).", "r²SCAN+rVV10 single point (16 atoms, 72 k-points): 30 s on 16 vCPUs (AMD EPYC).", "Together these used 13 vCPU-minutes."]}}